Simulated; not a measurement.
{"series": "surface segregation, as the dopant changes (its sublattice: cation sites; crystal: GaAs; face: (001)-c(4×4)α; cover: none)", "what_changes": "the dopant", "about": "These values are gathered from the members' own records, and the series may have further members that aren't given here. A pair of members is compared in the methods that have both. The methods disagree on it if two put it in opposite orders, each by more than any stated margin, and it's otherwise too close to tell if one is within that margin. Signs are counted likewise. A percentage is null where the mean size is within the margin. Agreement between methods doesn't show that they're right.", "quantities": [{"quantity": "the segregation energy from a deep layer to the lowest site in the outermost layer of the atoms that it replaces, with any cover left in place, in eV", "methods_and_checks": ["Plane-wave PAW DFT on slabs in the DFT code, with no zero-point terms. The structures were relaxed with r²SCAN+rVV10, and any other method is a single point on those. This sort of step missed our check against measurements. Against 6 measured segregation enthalpies on Si(001) and Ge(001), r²SCAN+rVV10 was off by 0.29 eV on average (53% of their mean size), and too low in 4. On the same structures the error was 0.30 eV (53%) in HSE06-D3(BJ), 0.26 eV (47%) in rev-vdW-DF2, 0.28 eV (51%) in RPBE. Of 9 differences over 0.3 eV between those cases, r²SCAN+rVV10 had the right sign in 8, and was off by 0.39 eV (72%) on average. The references are all one laboratory's, from growth that may not have reached equilibrium, and no compound was checked. RPBE has no dispersion term, so can put a state that dispersion binds, as it does a large adsorbed molecule, far too high. The methods' agreement is therefore also counted without it. "], "members": [{"member": "Al", "r²SCAN+rVV10": 0.2, "HSE06-D3(BJ)": 0.18, "rev-vdW-DF2": 0.22, "RPBE": 0.23}, {"member": "In", "r²SCAN+rVV10": -0.19, "HSE06-D3(BJ)": -0.17, "rev-vdW-DF2": -0.21, "RPBE": -0.2}, {"member": "Si", "note": "Its own record lists a doubt. Its deep reference's carrier is trapped far from the dopant, so the value depends on that depth.", "r²SCAN+rVV10": -0.42, "HSE06-D3(BJ)": -0.51, "rev-vdW-DF2": -0.24, "RPBE": -0.25}, {"member": "Zn", "note": "Its own record lists a doubt.", "r²SCAN+rVV10": -0.49, "HSE06-D3(BJ)": -0.57, "rev-vdW-DF2": -0.42, "RPBE": -0.48}], "agreement": {"margin": 0.03, "all methods but RPBE": {"on_each_member's_sign": {"agree": 4, "disagree": 0}, "on_each_pair's_order": {"agree": 5, "disagree": 0, "too_close_to_tell": 1}}, "all methods": {"on_each_member's_sign": {"agree": 4, "disagree": 0}, "on_each_pair's_order": {"agree": 5, "disagree": 0, "too_close_to_tell": 1}}, "HSE06-D3(BJ) against r²SCAN+rVV10": {"on_each_member's_sign": {"agree": 4, "disagree": 0}, "on_each_pair's_order": {"agree": 6, "disagree": 0}, "mean_difference": -0.0425, "mean_absolute_difference_as_percent_of_the_mean_size": 16.2, "mean_absolute_difference_in_changes_between_members_as_percent_of_their_mean_size": 17.0}, "rev-vdW-DF2 against r²SCAN+rVV10": {"on_each_member's_sign": {"agree": 4, "disagree": 0}, "on_each_pair's_order": {"agree": 5, "disagree": 0, "too_close_to_tell": 1}, "mean_difference": 0.0625, "mean_absolute_difference_as_percent_of_the_mean_size": 22.3, "mean_absolute_difference_in_changes_between_members_as_percent_of_their_mean_size": 28.3}, "RPBE against r²SCAN+rVV10": {"on_each_member's_sign": {"agree": 4, "disagree": 0}, "on_each_pair's_order": {"agree": 6, "disagree": 0}, "mean_difference": 0.05, "mean_absolute_difference_as_percent_of_the_mean_size": 16.9, "mean_absolute_difference_in_changes_between_members_as_percent_of_their_mean_size": 24.3}}}, {"quantity": "the segregation energy from a deep layer to the lowest site in the second outermost layer of the atoms that it replaces, with any cover left in place, in eV", "methods_and_checks": ["Plane-wave PAW DFT on slabs in the DFT code, with no zero-point terms. The structures were relaxed with r²SCAN+rVV10, and any other method is a single point on those. This sort of step missed our check against measurements. Against 6 measured segregation enthalpies on Si(001) and Ge(001), r²SCAN+rVV10 was off by 0.29 eV on average (53% of their mean size), and too low in 4. On the same structures the error was 0.30 eV (53%) in HSE06-D3(BJ), 0.26 eV (47%) in rev-vdW-DF2, 0.28 eV (51%) in RPBE. Of 9 differences over 0.3 eV between those cases, r²SCAN+rVV10 had the right sign in 8, and was off by 0.39 eV (72%) on average. The references are all one laboratory's, from growth that may not have reached equilibrium, and no compound was checked. RPBE has no dispersion term, so can put a state that dispersion binds, as it does a large adsorbed molecule, far too high. The methods' agreement is therefore also counted without it. "], "members": [{"member": "Al", "r²SCAN+rVV10": 0.01, "HSE06-D3(BJ)": 0.01, "rev-vdW-DF2": 0.03, "RPBE": 0.04}, {"member": "In", "r²SCAN+rVV10": -0.18, "HSE06-D3(BJ)": -0.17, "rev-vdW-DF2": -0.16, "RPBE": -0.16}, {"member": "Si", "note": "Its own record lists a doubt. Its deep reference's carrier is trapped far from the dopant, so the value depends on that depth.", "r²SCAN+rVV10": -0.73, "HSE06-D3(BJ)": -0.79, "rev-vdW-DF2": -0.62, "RPBE": -0.65}, {"member": "Zn", "note": "Its own record lists a doubt.", "r²SCAN+rVV10": -0.14, "HSE06-D3(BJ)": -0.37, "rev-vdW-DF2": 0.08, "RPBE": 0.07}], "agreement": {"margin": 0.03, "all methods but RPBE": {"on_each_member's_sign": {"agree": 2, "disagree": 1, "too_close_to_tell": 1}, "on_each_pair's_order": {"agree": 4, "disagree": 2}}, "all methods": {"on_each_member's_sign": {"agree": 2, "disagree": 1, "too_close_to_tell": 1}, "on_each_pair's_order": {"agree": 4, "disagree": 2}}, "HSE06-D3(BJ) against r²SCAN+rVV10": {"on_each_member's_sign": {"agree": 3, "disagree": 0, "too_close_to_tell": 1}, "on_each_pair's_order": {"agree": 5, "disagree": 1}, "mean_difference": -0.07, "mean_absolute_difference_as_percent_of_the_mean_size": 28.3, "mean_absolute_difference_in_changes_between_members_as_percent_of_their_mean_size": 34.5}, "rev-vdW-DF2 against r²SCAN+rVV10": {"on_each_member's_sign": {"agree": 2, "disagree": 1, "too_close_to_tell": 1}, "on_each_pair's_order": {"agree": 5, "disagree": 1}, "mean_difference": 0.0925, "mean_absolute_difference_as_percent_of_the_mean_size": 34.9, "mean_absolute_difference_in_changes_between_members_as_percent_of_their_mean_size": 30.5}, "RPBE against r²SCAN+rVV10": {"on_each_member's_sign": {"agree": 2, "disagree": 1, "too_close_to_tell": 1}, "on_each_pair's_order": {"agree": 5, "disagree": 0, "too_close_to_tell": 1}, "mean_difference": 0.085, "mean_absolute_difference_as_percent_of_the_mean_size": 32.1, "mean_absolute_difference_in_changes_between_members_as_percent_of_their_mean_size": 27.4}}}]}